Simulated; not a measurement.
{"formula": "TiCuSn", "space_group": "P6_3mc", "property": "phonon spectrum", "method": {"name": "harmonic phonons by finite displacements in r²SCAN", "program": "The DFT code for the forces and phonopy 4.13 for the interpolation, with our own scripts for the force constants and sums", "known_error": "In our tests on crystals that r²SCAN makes magnetic metals, the highest optical frequency at Γ, without any longitudinal shift, was typically 4% from the measured one and at worst 19% (12 crystals), but it gave a stable ferromagnet (hcp Co) a large imaginary mode in two programs."}, "notes": ["The force constants are from frozen waves at 6 distinct wavevectors, on a superlattice that is at least 8 Å across.", "Its magnetic state has less symmetry than its space group, as has any distortion that comes with it, which can split modes, and where it makes two kinds of one named point, the softer is listed.", "The electrons are smeared by 0.15 eV, which weakens any anomaly that comes from the Fermi surface.", "On a superlattice under 10 Å across the displacements may be off by 5% or more, since it has few of the long waves on which they rest.", "The sums over the modes are given whether or not the crystal survives to each temperature, and leave out anharmonicity, thermal expansion, the electrons' part and the spins' part.", "The k-points can move a metal's low modes far: in our tests a denser mesh raised one by half in one metal, and made a large imaginary one real in another.", "The spectrum is that of this magnetic state, and weak moments that the real metal lacks could hide an instability.", "An instability that the Fermi surface causes between the calculated wavevectors could be missed, as could a weak one to a uniform strain.", "The Debye temperature is that of a Debye spectrum with the same mean frequency, and can lie far from the usual one, which rests on the sound waves.", "The dispersion's lines are in the reciprocal axes of the conventional cell, and run from Γ up to the wave that doubles the primitive cell. A point with * is interpolated, which is least sure for the lowest branches, and can make a real mode imaginary. On a superlattice under 10 Å across, a low mode with * can be off by half or more, as one was in our test of HfVGe. The moments make some equivalent directions unlike. Each line is only one of those, and its indices don't say which.", "The values leave out spin–orbit coupling."], "caution": "The crystal's structure or ground state is in some doubt; see the notes after the results.", "structure": {"cell": {"a": 4.367, "c": 6.098}, "sites": [["Ti", "2a", 0, 0, 0], ["Cu", "2b", "1/3", "2/3", 0.2008], ["Sn", "2b", "1/3", "2/3", 0.7568]], "relaxed_in": "r²SCAN", "starting_structure": "a calculated one from the Materials Project"}, "values": {"has_imaginary_modes": false, "highest_frequency_cm-1": 256, "optical_frequencies_at_gamma_cm-1": [84, 98, 100, 100, 157, 178, 197, 202, 204, 208, 209, 226, 226, 236, 236], "frequencies_at_zone_boundary_cm-1": {"L": [67, 67, 88, 88, 117, 117, 147, 147, 181, 181, 184, 184, 209, 209, 224, 224, 248, 248], "M": [70, 77, 85, 91, 103, 104, 141, 145, 166, 171, 180, 194, 200, 217, 219, 227, 231, 256], "A": [73, 73, 74, 74, 74, 74, 139, 139, 202, 202, 203, 203, 213, 213, 230, 230, 230, 230]}, "dispersion_cm-1": {"(ζ, 0, 0)": {"ζ = 0": [0, 0, 0, 84, 98, 100, 100, 157, 178, 197, 202, 204, 208, 209, 226, 227, 236, 236], "ζ = 1/8*": [27, 32, 53, 82, 99, 100, 107, 150, 177, 192, 194, 196, 217, 218, 220, 222, 237, 241], "ζ = 1/4*": [52, 56, 77, 98, 99, 109, 118, 132, 175, 181, 183, 190, 214, 219, 224, 226, 234, 248], "ζ = 3/8*": [68, 73, 77, 96, 103, 111, 131, 143, 171, 173, 178, 183, 215, 217, 219, 228, 230, 254], "ζ = 1/2": [70, 77, 85, 91, 103, 104, 141, 145, 166, 171, 180, 194, 200, 217, 219, 227, 231, 256]}, "(ζ, ζ, 0)": {"ζ = 0": [0, 0, 0, 84, 98, 100, 100, 157, 178, 197, 202, 204, 208, 209, 226, 227, 236, 236], "ζ = 1/6*": [59, 61, 80, 93, 102, 118, 125, 128, 176, 178, 179, 189, 206, 220, 226, 229, 239, 245], "ζ = 1/4*": [71, 74, 80, 92, 105, 108, 137, 147, 165, 179, 179, 190, 192, 222, 228, 234, 236, 241], "ζ = 1/3*": [74, 75, 80, 91, 104, 105, 145, 145, 170, 175, 175, 182, 217, 218, 228, 229, 233, 238], "ζ = 1/2": [70, 77, 85, 91, 103, 104, 141, 145, 166, 171, 180, 194, 200, 217, 219, 227, 231, 256]}, "(0, 0, ζ)": {"ζ = 0": [0, 0, 0, 84, 98, 100, 100, 157, 178, 197, 202, 204, 208, 209, 226, 227, 236, 236], "ζ = 1/8*": [20, 21, 26, 84, 98, 98, 103, 156, 183, 201, 202, 204, 208, 208, 226, 227, 235, 235], "ζ = 1/4*": [40, 41, 47, 83, 94, 94, 115, 152, 193, 201, 203, 206, 206, 209, 227, 228, 234, 234], "ζ = 3/8*": [58, 59, 62, 80, 86, 86, 128, 147, 201, 203, 203, 204, 206, 214, 228, 229, 232, 232], "ζ = 1/2": [73, 73, 74, 74, 74, 74, 139, 139, 202, 202, 203, 203, 213, 213, 230, 230, 230, 230]}}, "density_of_states": {"bin_width_cm-1": 20, "percent_of_modes": [0, 1, 3, 11, 9, 9, 6, 6, 8, 14, 11, 16, 6]}, "mean_frequency_cm-1": 160, "mean_frequency_by_element_cm-1": {"Ti": 193, "Cu": 148, "Sn": 139}, "debye_temperature_of_the_mean_frequency_K": 307, "widest_gap_cm-1": 0, "zero_point_energy_meV_per_atom": 29.8, "vibrational_free_energy_meV_per_atom": {"50 K": 29, "100 K": 25, "200 K": 6, "298 K": -25, "600 K": -162, "1000 K": -402}, "vibrational_entropy_J_per_K_mol_atoms": {"50 K": 3.5, "100 K": 11.7, "200 K": 25.2, "298 K": 34.3, "600 K": 51.3, "1000 K": 63.9}, "isochoric_heat_capacity_J_per_K_mol_atoms": {"50 K": 7.3, "100 K": 16.2, "200 K": 22.1, "298 K": 23.6, "600 K": 24.6, "1000 K": 24.8}, "isochoric_specific_heat_at_298_K_J_per_g_K": 0.307, "mean_on_site_force_constant_N_per_m": {"Ti": 110, "Cu": 97, "Sn": 163}, "rms_displacement_along_one_axis_at_298_K_Å": {"Ti": 0.079, "Cu": 0.103, "Sn": 0.08}, "rms_displacement_along_one_axis_at_0_K_Å": {"Ti": 0.045, "Cu": 0.047, "Sn": 0.036}, "rms_displacement_by_axis_at_298_K_Å": {"Ti": {"c": 0.08, "perpendicular to c": 0.078}, "Cu": {"c": 0.132, "perpendicular to c": 0.085}, "Sn": {"c": 0.091, "perpendicular to c": 0.074}}}, "ground_state": {"method": "r²SCAN", "program": "dft", "energy_above_hull_meV_per_atom": 8, "magnetic_order": "antiferromagnetic", "kind_of_order_is_decided_in_this_method": false}, "notes_on_the_results": {"notes": ["The zone's boundary is listed only where a wave doubles the cell. The softest mode there has 50% of its kinetic energy on Cu and 48% on Sn, and moves the atoms mostly along c. Cu moves furthest.", "The spectrum has no gap wider than 6 cm⁻¹.", "The forces are those of its calculated antiferromagnetic order at 0 K.", "The remaining notes are on the crystal's structure and ground state.", "The magnetic order is undecided, since the lowest states are too close to rank with confidence. Only some starts reach its moments, and DFT often gives such a metal moments that the real one lacks, so this one's may not be real."]}, "run_times": {"this_property": ["r²SCAN single point, 51 runs (spin-polarised): from 52 s (12 atoms, 480 k-points) to 11 min (24 atoms, 240 k-points) on 16 vCPUs, summing to 4.6 h.", "phonopy, phonon spectrum and thermal properties from given force constants (6 atoms): 1 s on 4 vCPUs (Intel Xeon).", "phonopy, phonon density of states from given force constants (6 atoms): 1 s on 4 vCPUs (Intel Xeon).", "phonopy, phonon dispersion from given force constants (6 atoms): 1 s on 4 vCPUs (Intel Xeon).", "Together these used 73 vCPU-hours."]}}